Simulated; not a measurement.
{"formula": "Cu2MgSiS4", "space_group": "I-42m", "property": "infrared spectrum", "method": {"name": "r²SCAN, from the harmonic vibrations at Γ and the Born charges", "program": "dft", "known_error": "In our tests of r²SCAN on 200 measured infrared and Raman lines of 41 crystals, half of the frequencies were within 1.6% and nine in ten within 7%, soft ones worst, but no intensity was compared with a measurement."}, "notes": ["By symmetry, the optical modes are 2A1 + 2B1, seen in Raman spectra alone; 4B2 + 6E, seen in both Raman and infrared spectra; and A2, seen in neither.", "Only a few kinds of bond are examined in naming a mode's motion, so it may also stretch others.", "The lines are at their harmonic, transverse frequencies. Stability away from Γ wasn't calculated. Intensities are areas, averaged over directions and for a mole of the formula as it's written. A relative one has the largest as 100, and is null where symmetry forbids the line. Brackets give the direction of the field that is absorbed. Only the main shares of the kinetic energy are given.", "The remaining notes are on the crystal's structure and ground state.", "r²SCAN puts Cu's and Ag's filled d levels too high, so such a compound's gap is typically 0.6 to 1.1 eV too narrow, and can close."], "caution": "Some of these results are doubtful; see the notes after them.", "structure": {"cell": {"a": 5.391, "c": 10.228}, "sites": [["Cu", "4d", 0, 0.5, 0.25], ["Mg", "2a", 0, 0, 0], ["Si", "2b", 0, 0, 0.5], ["S", "8i", 0.2249, 0.2249, 0.3742]], "relaxed_in": "r²SCAN", "starting_structure": "a calculated one from the Open Quantum Materials Database"}, "values": {"infrared_active_lines": 10, "strongest_line_cm-1": 488, "its_intensity_km_per_mol": 883, "total_intensity_km_per_mol": 2601, "highest_polar_longitudinal_frequency_cm-1": 543, "lines": [{"frequency_cm-1": 87, "symmetry": "B1", "relative_intensity": null, "raman_active": true, "kinetic_energy": "Cu 92%"}, {"frequency_cm-1": 90, "symmetry": "E (⊥ c)", "relative_intensity": 0, "raman_active": true, "kinetic_energy": "Cu 44%, S 33%, Mg 21%"}, {"frequency_cm-1": 116, "symmetry": "E (⊥ c)", "relative_intensity": 0, "raman_active": true, "kinetic_energy": "Cu 81%"}, {"frequency_cm-1": 152, "symmetry": "B2 (∥ c)", "relative_intensity": 0, "raman_active": true, "kinetic_energy": "Mg 44%, Cu 31%, S 24%"}, {"frequency_cm-1": 181, "symmetry": "B2 (∥ c)", "relative_intensity": 5, "raman_active": true, "kinetic_energy": "S 37%, Cu 28%, Si 22%"}, {"frequency_cm-1": 226, "symmetry": "E (⊥ c)", "relative_intensity": 13, "raman_active": true, "kinetic_energy": "S 56%, Cu 23%"}, {"frequency_cm-1": 282, "symmetry": "A2", "relative_intensity": null, "raman_active": false, "kinetic_energy": "S 100%"}, {"frequency_cm-1": 283, "symmetry": "E (⊥ c)", "relative_intensity": 17, "raman_active": true, "kinetic_energy": "S 78%"}, {"frequency_cm-1": 294, "symmetry": "A1", "relative_intensity": null, "raman_active": true, "kinetic_energy": "S 100%"}, {"frequency_cm-1": 313, "symmetry": "B1", "relative_intensity": null, "raman_active": true, "kinetic_energy": "S 92%"}, {"frequency_cm-1": 333, "symmetry": "E (⊥ c)", "relative_intensity": 57, "raman_active": true, "kinetic_energy": "Mg 57%, S 42%"}, {"frequency_cm-1": 362, "symmetry": "B2 (∥ c)", "relative_intensity": 19, "raman_active": true, "kinetic_energy": "S 62%, Mg 34%"}, {"frequency_cm-1": 386, "symmetry": "A1", "relative_intensity": null, "raman_active": true, "kinetic_energy": "S 100%"}, {"frequency_cm-1": 488, "symmetry": "E (⊥ c)", "relative_intensity": 100, "raman_active": true, "kinetic_energy": "Si 60%, S 40%", "motion": "stretches Si–S"}, {"frequency_cm-1": 503, "symmetry": "B2 (∥ c)", "relative_intensity": 82, "raman_active": true, "kinetic_energy": "Si 64%, S 36%", "motion": "stretches Si–S"}]}, "ground_state": {"method": "r²SCAN", "program": "dft", "energy_above_hull_meV_per_atom": 3, "magnetic_order": "none"}, "notes_on_the_results": {"notes": ["The second strongest line, at 503 cm⁻¹, is 82% as strong as the strongest, so a small error could make them change places.", "The Born charges, as means over directions and each element's atoms, are 0.61 for Cu, 2.18 for Mg, 2.98 for Si and −1.60 for S. A line's dipole needn't follow from the mean Born charges, since their principal values run from −2.34 to −1.04 for S."]}, "run_times": {"this_property": ["r²SCAN DFPT Γ-point phonons, permittivity and Born charges with their ground state (8 atoms, 5×5×5 k-mesh, further k-points of its own for the field's response): 21 s on 16 vCPUs (AMD EPYC)."]}}